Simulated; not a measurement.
{"title": "On α-AlF₃(01-12) at its fivefold site, one Al atom takes 1 CO", "sort": "ligand addition", "process": "A model of a step in thermal atomic layer etching. Materials and reagents are varied systematically, so this pair needn't be a known or workable etch.", "surface": "α-AlF₃(01-12) at its fivefold site. The reacting atom is one of the top Al atoms, chosen for its low coordination. It starts with 5 F as neighbours, of which no F is terminal.", "notation": "Each energy is that of its equation's right side less the left, so it's negative where energy is released. What isn't in square brackets is a gas.", "series": [{"series": "On fluorides and fluorinated surfaces, a metal atom takes 1 CO", "what_changes": "the surface", "here": "α-AlF₃(01-12) at its fivefold site"}, {"series": "On surfaces of AlF₃, a metal atom takes 1 CO", "what_changes": "the face or the site", "here": "α-AlF₃(01-12) at its fivefold site"}, {"series": "On the fivefold site of the (01-12) face of a trifluoride of corner-sharing octahedra, a metal atom takes 1 CO", "what_changes": "the compound", "here": "AlF₃"}, {"series": "On α-AlF₃(01-12) at its fivefold site, one Al atom takes 1 of a neutral base", "what_changes": "the ligand", "here": "CO"}, {"series": "On α-AlF₃(01-12) at its fivefold site, one Al atom takes one CO after another", "what_changes": "their number", "here": 1}], "method": {"slab": "The slab was cut from the crystal, at r²SCAN+rVV10's lattice, as a stoichiometric and nonpolar one whose ending the learned potential PET-MAD chose. Both its sides were relaxed in r²SCAN+rVV10 before its lowest atoms were held. For this record DFT relaxed all but the 56 held atoms of the slab's 192 (Al₄₈F₁₄₄), in a periodic cell of 13.87 by 13.87 Å at 88° (1.92 nm²) that is 30 Å high.", "dft": "Plane-wave PAW DFT in our DFT code, with a cutoff of 570 eV (around which the plane waves fade out), the Γ point alone, Gaussian smearing of 0.02 eV and a dipole correction. Each gas is one molecule in a box, at the same cutoff. Structures were converged on r²SCAN+rVV10's own forces, to 0.03 eV/Å unless a doubt says otherwise, by our optimiser, in which a learned potential only chooses the next point. Each energy is then a single point with a search for lower electronic states, magnetic ones included. The values in HSE06-D3(BJ), rev-vdW-DF2, RPBE and ωB97M-V are such single points on r²SCAN+rVV10's structures, and not those methods' own minima or saddles. RPBE has no dispersion term, so can put a state that dispersion binds, as it does a large adsorbed molecule, far too high.", "search": "Each changed surface was searched with the potential PET-MAD-S 1.6, learned from r²SCAN without spin, with D3(BJ) added, in 144 to 576 relaxations from random starts, short hot dynamics, ligands placed anew and hops of anions. Only forms in which every ligand is whole and bonded to the reacting atom, and no other metal atom has moved by over 1.6 Å, were counted. Those counts include a deeper search, from new starts and with more moves of anions, for the surface without its Al atom and 3 F. The vacancy was also searched without the limit on moves. More starts were then made from these states' forms and their relatives' (with other ligands, or more or fewer, on this slab or a like one), and most were first relaxed and ranked with a second learned potential. Such a start led DFT to the given form of [the surface without its Al atom and 3 F, with its other metal atoms free to change sites]. This record's counts and times leave out that ranking, and the starts that weren't kept. Molecules' shapes and spins were searched with the learned potential OrbMol-v2. DFT relaxed the lowest one or few of each, and its own lowest is given. A lower form may exist.", "crystal": "The bulk crystal is AlF₃ in the space group R-3c, relaxed in r²SCAN+rVV10, with a 5×5×5 mesh of k-points."}, "known_errors": ["This sort of step hasn't been checked against measurements on surfaces.", "A search with twice the effort and another seed led DFT to a form of one of the changed surfaces over 0.1 eV lower in 11 of 46 repeated cases (by up to 1.33 eV). Those repeats were made without any deeper search. On halides, slabs with 1.5 to 2.1 times the atoms changed 12 cases' energies by 0.076 eV on average (2.1% of their mean size), and by at most 0.22. VASP, on the same structures and where it found the same total moments, changed 26 cases' energies by 0.035 eV on average (1.3% of their mean size), and by at most 0.18. A finer k-mesh changed 24 cases' energies by 0.007 eV on average (0.2% of their mean size), and by at most 0.08.", "With two or more ligands on the atom, one search alone can miss a far lower form. ", "Molecules and crystals passed our check of the changes between like cases, against measured or tabulated enthalpies, which include the vibrations that these energies lack. r²SCAN+rVV10's mean errors, with their shares of the enthalpies' mean size, were 0.17 eV (5%) for 19 sublimations of halides, 0.10 eV (9%) for 13 gaseous dimers and adducts, 0.31 eV (33%) for 9 gas reactions that each exchange two to four F for Cl (half of it from InF₃ alone) and 0.33 eV (35%) for 4 reactions that form gaseous acetylacetonates. In the first two groups its values mostly lie above the enthalpies. On r²SCAN+rVV10's structures the four shares were 4, 8, 50 and 52% in HSE06-D3(BJ); 11, 10, 39 and 46% in rev-vdW-DF2; 43, 42, 41 and 53% in RPBE; 4, 5, 35 and 24% in ωB97M-V.", "Energies are electronic ones, extrapolated to no smearing, with no zero-point, thermal or entropy terms and no spin–orbit coupling. They hold for this slab and coverage, and the slab's size wasn't varied for this case.", "These are differences between minima. No barrier was calculated, nor any decomposition of the ligands, and each gas is the one written molecule, though some would condense or form larger ones."], "values": [{"quantity": "energy to take up the last ligand", "definition": "[the starting surface] + CO → [the surface with 1 CO on its Al atom]", "eV": {"r²SCAN+rVV10": -1.01, "HSE06-D3(BJ)": -0.9, "rev-vdW-DF2": -0.87, "RPBE": -0.43, "ωB97M-V": -0.9}, "agreement": "The 4 methods with dispersion agree on the sign, and span 0.14 eV, or 14% of r²SCAN+rVV10's value. RPBE, without dispersion, has the same sign as r²SCAN+rVV10."}, {"quantity": "energy for the atom to leave with its ligands", "definition": "[the surface with 1 CO on its Al atom] → [the surface without its Al atom and 3 F] + AlF₃(CO)", "eV": {"r²SCAN+rVV10": 5.96, "HSE06-D3(BJ)": 5.44, "rev-vdW-DF2": 4.99, "RPBE": 3.15, "ωB97M-V": 5.74}, "agreement": "The 4 methods with dispersion agree on the sign, and span 0.97 eV, or 16% of r²SCAN+rVV10's value. RPBE, without dispersion, has the same sign as r²SCAN+rVV10."}, {"quantity": "energy for the atom to leave as its plain halide", "definition": "[the starting surface] → [the surface without its Al atom and 3 F] + AlF₃", "eV": {"r²SCAN+rVV10": 5.7, "HSE06-D3(BJ)": 5.23, "rev-vdW-DF2": 4.76, "RPBE": 3.24, "ωB97M-V": 5.46}, "agreement": "The 4 methods with dispersion agree on the sign, and span 0.94 eV, or 16% of r²SCAN+rVV10's value. RPBE, without dispersion, has the same sign as r²SCAN+rVV10."}, {"quantity": "energy of the whole removal from this site", "definition": "[the starting surface] + CO → [the surface without its Al atom and 3 F] + AlF₃(CO)", "eV": {"r²SCAN+rVV10": 4.95, "HSE06-D3(BJ)": 4.54, "rev-vdW-DF2": 4.12, "RPBE": 2.73, "ωB97M-V": 4.84}, "agreement": "The 4 methods with dispersion agree on the sign, and span 0.83 eV, or 17% of r²SCAN+rVV10's value. RPBE, without dispersion, has the same sign as r²SCAN+rVV10."}, {"quantity": "energy of the vacancy's healing", "definition": "[the surface without its Al atom and 3 F] → [the surface without its Al atom and 3 F, with its other metal atoms free to change sites]", "eV": {"r²SCAN+rVV10": -0.71, "HSE06-D3(BJ)": -0.54, "rev-vdW-DF2": -0.72, "RPBE": -0.78, "ωB97M-V": -0.74}, "agreement": "The 4 methods with dispersion agree on the sign, and span 0.20 eV, or 28% of r²SCAN+rVV10's value. RPBE, without dispersion, has the same sign as r²SCAN+rVV10."}, {"quantity": "energy of the whole removal from the bulk crystal", "definition": "[one Al atom's share of the bulk crystal] + CO → AlF₃(CO)", "eV": {"r²SCAN+rVV10": 2.69, "HSE06-D3(BJ)": 2.45, "rev-vdW-DF2": 2.19, "RPBE": 1.3, "ωB97M-V": 2.63}, "agreement": "The 4 methods with dispersion agree on the sign, and span 0.50 eV, or 19% of r²SCAN+rVV10's value. RPBE, without dispersion, has the same sign as r²SCAN+rVV10."}], "notes": ["The energies of leaving and removal are to the vacancy at the atom's own site. Adding the energy of healing gives them once its neighbours have moved."], "states": {"about": "All of these are r²SCAN+rVV10's, unless a key names another method. An atom's number is its place in the cell, and a bonded neighbour is any atom within about 1.3 times the sum of the covalent radii. A slab's gap and edges are those of the whole thin slab at its k-points, surface states and underside included, so they aren't the material's own. Where a molecule has no bound empty level, its LUMO is a state of its box. The dipole is the whole cell's, and is positive where its positive end is on top. Numbers differ from state to state. Positions are those of the reacting atom, its ligands and their bonded neighbours, or of the atoms around a vacancy, with the vacuum along +z.", "each": [{"state": "the starting surface", "formula": "Al₄₈F₁₄₄", "bonded_neighbours_Å": {"Al16": "F102 1.73, F103 1.75, F101 1.76, F100 1.76, F104 1.76"}, "bonds_that_tie_it_to_the_surface_Å": {"Al16": [1.73, 1.75, 1.76, 1.76, 1.76]}, "bader_charges_e": {"Al16": 2.66}, "gap_eV": {"r²SCAN+rVV10": 6.76, "HSE06-D3(BJ)": 8.2}, "band_edges_from_the_vacuum_eV": {"r²SCAN+rVV10": {"highest_filled": -10.18, "lowest_empty": -3.42}, "HSE06-D3(BJ)": {"highest_filled": -11.37, "lowest_empty": -3.17}}, "dipole_e_Å": 0.0, "positions_Å": "Al16 10.92 3.88 14.53; F100 12.66 4.09 14.42; F101 10.80 5.52 15.13; F102 10.51 4.20 12.88; F103 9.29 3.56 15.10; F104 11.20 2.14 14.41"}, {"state": "the surface with 1 CO on its Al atom", "formula": "Al₄₈COF₁₄₄", "bonded_neighbours_Å": {"Al16": "F103 1.78, F101 1.78, F100 1.78, F102 1.79, F104 1.79, C193 2.19"}, "bonds_that_tie_it_to_the_surface_Å": {"Al16": [1.78, 1.78, 1.78, 1.79, 1.79]}, "ligands'_bonds_to_metal_atoms_Å": ["CO: C193–Al16 2.19"], "rise_from_its_starting_place_Å": 0.12, "bader_charges_e": {"Al16": 2.65, "C193": 1.13, "sum over the ligands": 0.03}, "gap_eV": {"r²SCAN+rVV10": 6.07, "HSE06-D3(BJ)": 7.86}, "band_edges_from_the_vacuum_eV": {"r²SCAN+rVV10": {"highest_filled": -9.85, "lowest_empty": -3.79}, "HSE06-D3(BJ)": {"highest_filled": -11.04, "lowest_empty": -3.18}}, "dipole_e_Å": 0.34, "positions_Å": "Al16 10.98 3.83 14.65; F100 12.71 4.11 14.32; F101 10.79 5.55 15.08; F102 10.55 4.16 12.94; F103 9.27 3.53 15.05; F104 11.23 2.09 14.31; C193 11.40 3.48 16.77; O194 11.52 3.38 17.87"}, {"state": "CO", "formula": "CO", "bader_charges_e": {"C1": 1.21}}, {"state": "the surface without its Al atom and 3 F", "formula": "Al₄₇F₁₄₁", "other_starts_relaxed_by_dft_lie_higher_by_eV": [0.11, 0.18, 0.31], "bonded_neighbours_Å": {"F100": "Al14 1.70", "F101": "Al17 1.64", "Al35": "F176 1.64, F146 1.74, F91 1.78, F103 1.85, F141 1.87", "Al15": "F174 1.64, F98 1.77, F97 1.80, F99 1.82, F137 1.84", "Al17": "F101 1.64, F60 1.76, F114 1.81, F64 1.83, F102 1.83", "Al44": "F179 1.64, F171 1.72, F166 1.77, F167 1.85, F172 1.88", "F99": "Al43 1.78, Al15 1.82", "Al43": "F170 1.73, F168 1.75, F172 1.76, F169 1.77, F99 1.78"}, "gap_eV": {"r²SCAN+rVV10": 6.02, "HSE06-D3(BJ)": 7.42}, "dipole_e_Å": 0.46, "positions_Å": "Al15 11.12 7.30 14.75; Al17 10.87 0.34 14.80; Al35 7.53 3.87 14.70; Al43 14.56 7.33 14.50; Al44 14.53 3.80 14.86; F99 12.89 7.02 15.03; F100 10.51 4.28 12.85; F101 11.01 1.89 15.33"}, {"state": "AlF₃(CO)", "formula": "AlCOF₃", "bonded_neighbours_Å": {"Al1": "F4 1.64, F3 1.64, F2 1.64, C5 2.17"}, "bader_charges_e": {"Al1": 2.6, "F2": -0.87, "F3": -0.87, "F4": -0.87, "C5": 1.14}, "homo_lumo_gap_eV": {"r²SCAN+rVV10": 5.67, "HSE06-D3(BJ)": 7.4}, "positions_Å": "Al1 7.98 8.49 7.44; F2 6.68 8.53 6.43; F3 8.18 9.72 8.51; F4 9.29 7.62 6.99; C5 7.17 7.04 8.84; O6 6.75 6.30 9.56"}, {"state": "AlF₃", "formula": "AlF₃", "bonded_neighbours_Å": {"Al1": "F4 1.63, F3 1.63, F2 1.63"}, "bader_charges_e": {"Al1": 2.6, "F4": -0.87}}, {"state": "the surface without its Al atom and 3 F, with its other metal atoms free to change sites", "formula": "Al₄₇F₁₄₁", "other_starts_relaxed_by_dft_lie_higher_by_eV": [0.34, 0.46, 0.76, 0.89], "bonded_neighbours_Å": {"Al44": "F101 1.77, F100 1.78, F99 1.81, F91 1.90, F102 1.93, F142 1.97", "F102": "Al17 1.89, Al44 1.93", "F99": "Al44 1.81, Al15 1.90", "F100": "Al44 1.78, Al14 1.80", "F101": "Al44 1.77, Al35 1.84", "Al35": "F177 1.63, F175 1.81, F104 1.82, F178 1.83, F101 1.84", "Al16": "F136 1.76, F149 1.78, F105 1.80, F178 1.82, F104 1.82, F103 1.83", "Al33": "F171 1.63, F148 1.77, F147 1.80, F172 1.81, F166 1.89"}, "gap_eV": {"r²SCAN+rVV10": 6.68, "HSE06-D3(BJ)": 8.1}, "dipole_e_Å": 0.27}]}, "run_times": ["r²SCAN+rVV10 relaxation in our DFT code, with the learned potential PET-MAD choosing the steps, 11 runs (188 to 194 atoms): 57 to 247 s each on 16 vCPUs (AMD EPYC, AMD EPYC 9755, Intel Xeon 6975P-C).", "r²SCAN+rVV10 single point in our DFT code, with a search for lower electronic states, 11 runs (188 to 194 atoms): 75 to 232 s each on 16 vCPUs (AMD EPYC, AMD EPYC 9755, Intel Xeon 6975P-C).", "search for low forms with the learned potential PET-MAD and D3(BJ), 3 runs (188 to 194 atoms): 2,787 to 7,490 s each on 16 vCPUs (AMD EPYC).", "search for low forms with the learned potential PET-MAD and D3(BJ), 3 runs (188 to 192 atoms): 2,976 to 3,801 s each on 32 vCPUs (AMD EPYC).", "rev-vdW-DF2 single point in our DFT code, with a search for lower electronic states, 4 runs (188 to 194 atoms): 57 to 162 s each on 16 vCPUs (AMD EPYC, AMD EPYC 9755).", "RPBE single point in our DFT code, with a search for lower electronic states, 4 runs (188 to 194 atoms): 40 to 109 s each on 16 vCPUs (AMD EPYC, AMD EPYC 9755, Intel Xeon).", "HSE06-D3(BJ) single point in our DFT code, with a search for lower electronic states, 2 runs (188 to 192 atoms): 16 to 24 s each on one H200.", "ωB97M-V single point in our DFT code, with a search for lower electronic states, 2 runs (188 to 192 atoms): 45 to 52 s each on one H200.", "HSE06-D3(BJ) single point in our DFT code, with a search for lower electronic states (194 atoms): 1,415 s on 16 vCPUs (Intel Xeon).", "ωB97M-V single point in our DFT code, with a search for lower electronic states (194 atoms): 5,344 s on 16 vCPUs (Intel Xeon).", "search for a molecule's low forms with the learned potential OrbMol-v2, 3 runs (3 to 6 atoms): 7 to 21 s each on 8 vCPUs (AMD EPYC, Intel Xeon).", "r²SCAN+rVV10 relaxation of a molecule in our DFT code, with the learned potential OrbMol-v2 choosing the steps, 3 runs (2 to 6 atoms): 11 to 28 s each on 16 vCPUs (AMD EPYC).", "r²SCAN+rVV10 single point of a molecule in our DFT code, with a search for lower electronic states, 3 runs (2 to 6 atoms): 29 to 44 s each on 8 vCPUs (AMD EPYC).", "rev-vdW-DF2 single point of a molecule in our DFT code, with a search for lower electronic states, 3 runs (2 to 6 atoms): 18 to 33 s each on 8 vCPUs (AMD EPYC).", "RPBE single point of a molecule in our DFT code, with a search for lower electronic states, 3 runs (2 to 6 atoms): 10 to 19 s each on 8 vCPUs (AMD EPYC).", "HSE06-D3(BJ) single point of a molecule in our DFT code, with a search for lower electronic states, 3 runs (2 to 6 atoms): 18 to 38 s each on 8 vCPUs (AMD EPYC).", "ωB97M-V single point of a molecule in our DFT code, with a search for lower electronic states, 3 runs (2 to 6 atoms): 63 to 105 s each on 8 vCPUs (AMD EPYC).", "HSE06-D3(BJ) single point in our DFT code, with a search for lower electronic states (188 atoms): 29 s on one H100.", "ωB97M-V single point in our DFT code, with a search for lower electronic states (188 atoms): 46 s on one H100.", "r²SCAN+rVV10 single point of the bulk crystal in our DFT code, with a search for lower electronic states (8 atoms): 4 s on 16 vCPUs (AMD EPYC).", "rev-vdW-DF2 single point of the bulk crystal in our DFT code, with a search for lower electronic states (8 atoms): 4 s on 16 vCPUs (AMD EPYC).", "RPBE single point of the bulk crystal in our DFT code, with a search for lower electronic states (8 atoms): 3 s on 16 vCPUs (AMD EPYC).", "HSE06-D3(BJ) single point of the bulk crystal in our DFT code, with a search for lower electronic states (8 atoms): 42 s on 16 vCPUs (AMD EPYC).", "ωB97M-V single point of the bulk crystal in our DFT code, with a search for lower electronic states (8 atoms): 23 s on one H200."]}